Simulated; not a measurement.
{"conductor": "Pt2Al3 (space group P-3m1)", "space_group": "P-3m1 (164)", "shape": "a free-standing wire along [10-10]", "atoms_in_the_bare_cut's_repeat": "Al22Pt16", "nominal_diameter_nm_at_r²SCAN's_lattice": 1.03, "series": ["The wires of Pt2Al3 (space group P-3m1) along [10-10]"], "about": "The ballistic conductance counts the channels that are open along the current, with the atoms at rest. It's the most that this perfect periodic structure could pass, with ideal contacts, and isn't a resistivity: a real line conducts far less once it's longer than a mean free path, and roughness can scatter its surface's states most.", "method": "Plane-wave PAW DFT in VASP, in r²SCAN, PBEsol, RPBE and PBEsol+SOC, at 450 eV, with the datasets Al and Pt, about 11 Å of vacuum and no dipole correction. The structure is r²SCAN's, and in PBEsol and RPBE it's scaled evenly to that method's own bulk volume, without being relaxed again. PBEsol+SOC adds spin–orbit coupling to PBEsol's converged potential, without further self-consistency. The self-consistent run, which gives the work function, has a Gaussian smearing of 0.06 eV, and k-points that span 60 Å or more. In its fixed potential we took the bands and their slopes at 27 k-points in r²SCAN, on a mesh that is 3 times as fine near the Fermi level. Our own script then continued each level linearly across its cell of that mesh, found the chemical potential at 300 K, and averaged the number of open channels over the electrons' energies. The bulk's values are calculated likewise, along the same direction. The nominal diameter and cross-section are those of a cylinder that holds the conductor's atoms at the bulk's mean volume for an atom. The excess energy is at 0 K, over as much of the bulk crystal as its atoms make, with the rest as Pt metal. That is a lower bound, as the conductor may form a richer compound before it can stand beside that element. 1 fΩ m² is 10⁻¹⁵ Ω m², and one quantum is 77.5 µS.", "structure_found_by": "Of the round cuts of about this diameter through the crystal, we took the one that breaks the fewest bonds for its girth and keeps near the formula, by a count of bonds and not by DFT. It keeps r²SCAN's bulk lattice along its axis, in the shortest repeat. PBEsol relaxed all its atoms, both as cut and from a shaken start with no symmetry. The shaken one ended no lower, to within 11 meV, so r²SCAN then relaxed the other. Longer repeats and other packings weren't searched, so it needn't be the lowest form, and a real wire might reconstruct or break up. r²SCAN's relaxation has 0.1 eV of smearing, and k-points that span 80 Å or more. With those it also tried a start with parallel moments and one with mixed signs. No moment of 0.1 μB stayed that lowers the cell by 3 meV, so the final runs start with no spin.", "tests": "Our sums gave free electrons' exact conductance within 1% in one, two and three dimensions, but they can miscount at a node or a small gap, usually upwards, unless the mesh there is very fine. Several metals' bulk conductances are within about 1% of those that a second code, our DFT code, gave by another method, and CoSi's and CuAl2's within 3%. A finer mesh moved most tested bulks' by at most about 1%. In six wires, of Cu, Ru, Mo, NiAl, CoSi and NbAs, a cutoff of 600 eV, 5 Å more vacuum or denser k-points in the self-consistent run moved r²SCAN's conductance by at most 1.3%, its excess energy by 0.2% and its work function by 0.09 eV (2%). Two other settings matter more. ", "lab_check": "The conductance hasn't been checked against measurements. The work functions missed our check, on 24 clean faces of ten elements, in films of 1.5 nm or more, against Derry, Kern and Worth's recommended values (as arXiv:1902.07811 quotes them). On average r²SCAN's were 0.28 eV (5.9%) off, PBEsol's 0.20 eV (4.2%) and RPBE's 0.41 eV (8.7%), mostly too low, where our mark was 5%. Their changes between faces were 38 to 43% off, against a mark of 35%, though about 89% had the right sign.", "results": {"r²SCAN": {"ballistic_conductance_along": {"[10-10]": {"in_quanta_of_2e2_over_h": 4.41, "per_area_of_the_cross_section_per_fOhm_m2": 0.412, "the_bulk's_per_fOhm_m2": 0.483, "over_the_bulk's": 0.853, "quanta_with_the_chemical_potential_shifted_by_eV": {"-0.2": 4.44, "-0.1": 4.6, "+0.1": 4.82, "+0.2": 4.52}, "conductivity_over_the_bulk's_if_all_states_had_one_lifetime": 0.426}}, "density_of_states_at_the_chemical_potential_per_eV_and_atom_of_the_conductor": 0.27, "the_bulk's_density_of_states": 0.167, "work_function_eV": 4.63, "excess_energy_eV_per_atom": 0.682, "excess_energy_per_nominal_surface_J_m2": 1.76}, "PBEsol": {"lengths_scaled_by": 0.9989, "ballistic_conductance_along": {"[10-10]": {"in_quanta_of_2e2_over_h": 4.67, "per_area_of_the_cross_section_per_fOhm_m2": 0.437, "the_bulk's_per_fOhm_m2": 0.486, "over_the_bulk's": 0.899, "quanta_with_the_chemical_potential_shifted_by_eV": {"-0.2": 4.16, "-0.1": 4.88, "+0.1": 4.69, "+0.2": 4.25}, "conductivity_over_the_bulk's_if_all_states_had_one_lifetime": 0.455}}, "density_of_states_at_the_chemical_potential_per_eV_and_atom_of_the_conductor": 0.301, "the_bulk's_density_of_states": 0.176, "work_function_eV": 4.62, "excess_energy_eV_per_atom": 0.693, "excess_energy_per_nominal_surface_J_m2": 1.8}, "RPBE": {"lengths_scaled_by": 1.0132, "ballistic_conductance_along": {"[10-10]": {"in_quanta_of_2e2_over_h": 4.73, "per_area_of_the_cross_section_per_fOhm_m2": 0.43, "the_bulk's_per_fOhm_m2": 0.476, "over_the_bulk's": 0.904, "quanta_with_the_chemical_potential_shifted_by_eV": {"-0.2": 4.09, "-0.1": 4.77, "+0.1": 4.35, "+0.2": 4.19}, "conductivity_over_the_bulk's_if_all_states_had_one_lifetime": 0.443}}, "density_of_states_at_the_chemical_potential_per_eV_and_atom_of_the_conductor": 0.322, "the_bulk's_density_of_states": 0.181, "work_function_eV": 4.46, "excess_energy_eV_per_atom": 0.551, "excess_energy_per_nominal_surface_J_m2": 1.39}, "PBEsol+SOC": {"lengths_scaled_by": 0.9989, "ballistic_conductance_along": {"[10-10]": {"in_quanta_of_2e2_over_h": 3.9, "per_area_of_the_cross_section_per_fOhm_m2": 0.365, "the_bulk's_per_fOhm_m2": 0.474, "over_the_bulk's": 0.769, "quanta_with_the_chemical_potential_shifted_by_eV": {"-0.2": 2.75, "-0.1": 2.97, "+0.1": 2.87, "+0.2": 3.16}, "conductivity_over_the_bulk's_if_all_states_had_one_lifetime": 0.243}}, "density_of_states_at_the_chemical_potential_per_eV_and_atom_of_the_conductor": 0.401, "the_bulk's_density_of_states": 0.178}}, "agreement_on_the_conductance_per_area": {"[10-10]": {"range_across_methods_as_percent_of_their_mean": 18, "it_is": "below the bulk's in every method"}}, "inside_the_wire": {"about": "In r²SCAN. The shares of the conductance along [10-10] weigh each state by its projections on the atoms' spheres, which favour d orbitals.", "a_bond_joins_atoms_of_the_ideal_cut_within_A": 3.09, "percent_of_the_bulk's_bonds_lost": 23, "mean_change_in_a_bond's_length_percent": -1.2, "widest_distance_across_between_nuclei_A": 9.6, "percent_of_atoms_that_lost_a_bond": 74, "percent_of_the_conductance_on_those": 77}, "structure_in_r²SCAN": {"repeat_A": [[7.289, 0.0, 0.0]], "currents'_directions": {"[10-10]": [1.0, 0.0, 0.0]}, "atoms_A": [["Al", 6.079, 4.3, 8.672], ["Al", 2.434, 6.45, 8.672], ["Al", 4.868, 6.463, 10.307], ["Al", 1.224, 4.287, 10.307], ["Pt", 4.837, 6.374, 7.861], ["Pt", 1.192, 4.377, 7.861], ["Al", 0.002, 6.41, 7.03], ["Al", 3.647, 4.34, 7.03], ["Pt", 6.155, 4.479, 11.099], ["Pt", 2.51, 6.271, 11.099], ["Al", 2.482, 2.173, 8.78], ["Al", 6.127, 8.577, 8.781], ["Pt", 6.115, 4.381, 5.976], ["Pt", 2.471, 6.37, 5.976], ["Al", -0.096, 6.603, 12.567], ["Al", 3.548, 4.147, 12.567], ["Al", 1.168, 8.342, 10.294], ["Al", 4.812, 2.408, 10.293], ["Pt", 1.252, 8.473, 7.84], ["Pt", 4.897, 2.277, 7.84], ["Al", 3.623, 8.55, 6.948], ["Al", -0.022, 2.2, 6.947], ["Pt", 2.423, 2.352, 11.251], ["Pt", 6.067, 8.398, 11.251], ["Pt", 4.766, 6.233, 12.939], ["Pt", 1.122, 4.516, 12.939], ["Al", 4.892, 6.457, 5.212], ["Al", 1.247, 4.293, 5.211], ["Pt", 2.398, 2.323, 6.262], ["Pt", 6.043, 8.427, 6.263], ["Al", 3.739, 8.48, 12.092], ["Al", 0.094, 2.269, 12.091], ["Al", 6.083, 4.216, 13.751], ["Al", 2.439, 6.534, 13.751], ["Pt", 1.385, 8.565, 12.713], ["Pt", 5.029, 2.184, 12.713], ["Al", 1.0, 8.266, 5.293], ["Al", 4.644, 2.484, 5.293]]}, "run_times": ["r²SCAN relaxation of a bulk crystal, in VASP, 4 runs (1 to 5 atoms): 14 to 203 s each on 16 vCPUs (AMD EPYC, Intel Xeon).", "r²SCAN bands of a bulk crystal, in VASP (5 atoms): 246 s on 32 vCPUs (AMD EPYC).", "PBEsol relaxation of a bulk crystal, in VASP, 4 runs (1 to 5 atoms): 8 to 69 s each on 16 vCPUs (AMD EPYC).", "PBEsol bands of a bulk crystal, in VASP (5 atoms): 150 s on 32 vCPUs (Intel Xeon).", "RPBE relaxation of a bulk crystal, in VASP, 4 runs (1 to 5 atoms): 6 to 86 s each on 16 vCPUs (AMD EPYC).", "RPBE bands of a bulk crystal, in VASP (5 atoms): 104 s on 32 vCPUs (AMD EPYC).", "PBEsol bands with spin–orbit coupling of a bulk crystal, in VASP (5 atoms): 819 s on 32 vCPUs (AMD EPYC).", "PBEsol relaxation of a wire, in VASP, 2 runs (38 atoms): 1,274 to 1,897 s each on 32 vCPUs (AMD EPYC, Intel Xeon).", "r²SCAN relaxation of a wire, in VASP (38 atoms): 3,501 s on 32 vCPUs (Intel Xeon).", "r²SCAN single point of a wire, in VASP, 2 runs (38 atoms): 1,853 to 1,949 s each on 32 vCPUs (AMD EPYC, Intel Xeon).", "r²SCAN bands of a wire, in VASP (38 atoms): 5,355 s on 32 vCPUs (Intel Xeon).", "r²SCAN single point of a bulk crystal, in VASP, 2 runs (1 to 5 atoms): 14 to 297 s each on 16 vCPUs (AMD EPYC).", "PBEsol bands of a wire, in VASP (38 atoms): 1,673 s on 32 vCPUs (Intel Xeon).", "PBEsol single point of a bulk crystal, in VASP, 2 runs (1 to 5 atoms): 10 to 173 s each on 16 vCPUs (AMD EPYC, Intel Xeon).", "RPBE bands of a wire, in VASP (38 atoms): 1,648 s on 32 vCPUs (AMD EPYC).", "RPBE single point of a bulk crystal, in VASP, 2 runs (1 to 5 atoms): 28 to 152 s each on 16 vCPUs (AMD EPYC).", "PBEsol bands with spin–orbit coupling of a wire, in VASP (38 atoms): 5,287 s on 32 vCPUs (AMD EPYC)."]}